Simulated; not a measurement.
{"formula": "La3Ni2In7", "space_group": "Cmmm", "property": "plasma frequency and Fermi velocity", "method": {"name": "r²SCAN", "program": "The DFT code and BoltzTraP2 26.3.1", "known_error": "In our tests on 28 metals, its plasma frequencies missed the measured ones by 13% in the median and were mostly too high, most of all in the magnets Fe and FeSn, at 1.7 and 2.6 times the measured."}, "notes": ["BoltzTraP2 interpolated the bands from 345 irreducible k-points. The sums over the Fermi surface are at 300 K, without spin–orbit coupling. The plasma frequency is Drude's, unscreened. All electrons are taken to have one mean free path λ, which isn't calculated. Correlations that make electrons heavier are left out."], "values": {"plasma_frequency_eV": 3.34, "rms_fermi_velocity_1e5_m_per_s": 4.35, "resistivity_times_mean_free_path_1e-16_ohm_m2": 20.1, "lowest_plasma_frequency_eV": 1.93, "highest_plasma_frequency_eV": 3.89, "resistivity_times_mean_free_path_along_best_axis_1e-16_ohm_m2": 15.0, "resistivity_times_mean_free_path_along_worst_axis_1e-16_ohm_m2": 58.8}, "structure": {"cell": {"a": 4.637, "b": 27.92, "c": 4.621}, "sites": [["La", "2a", 0, 0, 0], ["La", "4j", 0, 0.3186, 0.5], ["Ni", "4i", 0, 0.1291, 0], ["In", "2c", 0.5, 0, 0.5], ["In", "4i", 0, 0.2198, 0], ["In", "4i", 0, 0.4119, 0], ["In", "4j", 0, 0.0884, 0.5]], "relaxed_in": "r²SCAN", "starting_structure": "a calculated one from the Open Quantum Materials Database"}, "ground_state": {"method": "r²SCAN", "program": "dft", "energy_above_hull_meV_per_atom": 21, "magnetic_order": "none"}, "notes_on_the_results": {"notes": ["The plasma frequency is 3.89 eV along c, 3.83 along a and 1.93 along b, with a root mean square of 3.34. On their own k-mesh, these sums have 0.56 states per eV and atom at the Fermi level.", "The resistivity times λ is 15.0 × 10⁻¹⁶ Ω m² along c, 15.3 along a and 58.8 along b, with a harmonic mean of 20.1."]}, "run_times": {"this_property": ["r²SCAN single point with band energies, 5 runs (12 atoms, 144 k-points): from 9 s (bands at 60 k-points) to 33 s (bands at 320 k-points) on 16 vCPUs (AMD EPYC), summing to 2.0 min.", "BoltzTraP2, band interpolation and Boltzmann transport, 3 runs (12 atoms, 8 bands): from 3 s (60 irreducible k-points) to 4 s (128 irreducible k-points) on 4 vCPUs (AMD EPYC), summing to 10 s.", "Together these used 32 vCPU-minutes."]}}